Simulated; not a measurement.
{"formula": "La2GaSb", "space_group": "Cmcm", "property": "optical response and colour of a metal", "method": {"name": "r²SCAN+rVV10", "program": "dft", "known_error": "In our tests on 21 metals, its reflectance near 633 nm missed the measured one by 4 percentage points in the median, but by 19 to 28 in copper, TiN and AuAl₂, and in an earlier test by 38 in VN."}, "notes": ["The spectrum is that of independent particles, without local fields or spin–orbit coupling. The free electrons' damping isn't calculated, but taken as 0.1 eV. The transitions between bands are smeared by 0.1 eV, and their lifetimes, which would smooth peaks and dips, are left out.", "A reflectance is a flat surface's at normal incidence, and the colour is that of its mirror reflection in daylight. They and ε are means over polarisations. The film is free-standing and has that mean ε, and the sunlight is AM1.5G. The sphere is far smaller than the wavelength, and a value for a range is a mean over photon energy.", "r²SCAN+rVV10 misplaces the f levels of La, so the transitions from or to them are unreliable.", "The lowest plasmon is taken as the first energy at which ε₁ rises through zero with an ε₂ under 2, or under 5 if that zero is sharp. The strongest peak of energy loss can lie far higher. Over 8 eV ε₁ often grazes zero, so the plasmon can be many eV wide, and another zero could have counted. Its energy hasn't been tested against measurement."], "values": {"unscreened_plasma_energy_of_free_electrons_eV": 2.02, "least_unscreened_plasma_energy_over_polarisations_eV": 0.76, "polarisation_of_plasmon_and_onset": "along c", "lowest_plasmon_eV": 13.05, "interband_onset_eV": null, "reflectance_percent": {"450 nm": 43, "550 nm": 41, "633 nm": 44, "650 nm": 43}, "permittivity_at_633_nm": {"ε1": 7.8, "ε2": 15}, "interband_ε2": {"0.5 eV": 14, "0.75 eV": 12, "1 eV": 14, "1.25 eV": 14, "1.5 eV": 12, "2 eV": 15, "3 eV": 11, "5 eV": 9.0}, "colour_CIELAB": {"L*": 71, "a*": 2, "b*": -1, "C*": 3}, "sunlight_absorbed_by_an_opaque_piece_percent": 58, "daylight_through_a_10_nm_film_percent": 32, "width_of_hyperbolic_range_eV": 0.07, "absorption_of_a_small_sphere_in_water_um2_per_um3": {"400 to 700 nm": 15, "700 to 1350 nm": 5.2}, "mean_interband_ε2_from_800_to_2500_nm": 13}, "structure": {"cell": {"a": 4.651, "b": 24.846, "c": 4.445}, "sites": [["La", "4c", 0, 0.0593, 0.25], ["La", "4c", 0, 0.3179, 0.25], ["Ga", "4c", 0, 0.4668, 0.25], ["Sb", "4c", 0, 0.1877, 0.25]], "relaxed_in": "r²SCAN+rVV10", "starting_structure": "a calculated one from the Alexandria database"}, "ground_state": {"method": "r²SCAN+rVV10", "program": "dft", "energy_above_hull_meV_per_atom": 54, "magnetic_order": "none"}, "notes_on_the_results": {"notes": ["The free electrons' plasma energy is 2.02 eV (2.3 along a, 0.8 along b and 2.5 along c). The plasmon is given for light polarised along c, where the crystal conducts best. That polarisation's ε₁ first rises through zero at 0.56 eV, but with an ε₂ of 15 that is too damped to count as a plasmon. The lowest zero that is sharp, or has little loss, is the plasmon at 13.05 eV.", "Up to 8 eV, the mean ε₂ of the transitions between bands has local peaks of 14 at 1.1 eV and 15 at 1.9 eV. For light polarised along c, the ε₂ of the transitions between bands is already over 1 at 0.3 eV, the lowest energy that is looked at, so no onset is given. A clear window, in which it stays under 1 just above the plasmon, is looked for only where the plasmon lies under 5 eV.", "At 633 nm, depending on the polarisation, it reflects 42% along a, 44% along b and 44% along c, a contrast of 2 points.", "The absorption of a small sphere of it in water has no strong, clear peak between 0.5 and 5 eV, but rises to 54 μm² per μm³ by 5 eV. The sphere's plasmon needs ε₁ near −3.5 and a small ε₂.", "From 0.3 eV, the lowest energy that is looked at, to 0.37 eV the crystal is hyperbolic: ε₁ is negative for one polarisation and positive for another, and in both larger in size than ε₂. The loss matters least at 0.32 eV, where ε is −30 + 33i along a, 19 + 15i along b and −36 + 28i along c. Its upper end is set by the negative ε₁, and just beyond it ε is −19 + 21i along c."]}, "run_times": {"this_property": ["r²SCAN+rVV10 single point with independent-particle optics (8 atoms, 240 k-points, 169 bands, k·p interpolation between the k-points): 2.9 min on 4 vCPUs (AMD EPYC)."]}}